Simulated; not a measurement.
{"formula": "Y2Ag3Sn", "space_group": "Fmmm", "property": "relaxed structure and formation energy", "method": {"name": "r²SCAN", "program": "dft", "known_error": "On alloys and other crystals with few anions or none in our tests, it missed measured formation enthalpies by 0.05 eV per atom and volumes by 1.5% on average. Its competing phases and elements may have used any of our builds. Put on one zero, their energies agreed within 0.13 meV per atom in nine of ten, but about one magnetic run in fifty ended in another state."}, "notes": ["A learned potential took the relaxation's first steps, and DFT finished it. No distortion of lower symmetry was looked for, except any that an order of spins or orbitals brings, so the crystal may be unstable against one.", "The values with spin–orbit coupling rest on a further run, with no atom moved. All the others leave it out.", "The hull is built from a list of measured and predicted phases of these elements, in the same method. Most of those were relaxed by a learned potential and then loosely by DFT, which in a few left the potential's cell as it was.", "In our tests the cohesive energies of 22 transition metals missed by 0.4 eV per atom on average, and a compound carries its elements' errors in proportion.", "The states at the Fermi level are averaged over about 0.1 eV.", "A label such as Y1 counts that element's sites, in the structure's order.", "The formation energy is relative to hcp Y (ferromagnetic in r²SCAN, unlike the real metal; the moments lower that metal by about 40 meV per Y atom), fcc Ag and grey Sn.", "Our list of phases has no other structure of this formula, so none was compared.", "r²SCAN puts grey tin, the reference for Sn, about 0.1 eV per atom too far below white tin, the metal (against the real difference in Mehl et al., arXiv:2010.07168). So a metal's formation energy can be about 0.1 eV too high for each Sn atom, as our fit to measured intermetallics also finds, with a wide scatter. That changes its energy above the hull only where elemental Sn is a competing phase."], "structure": {"cell": {"a": 7.058, "b": 9.466, "c": 16.454}, "sites": [["Y", "8f", 0.25, 0.25, 0.25], ["Y", "8g", 0.2407, 0, 0], ["Ag", "8i", 0, 0, 0.1667], ["Ag", "16m", 0, 0.248, 0.0825], ["Sn", "8i", 0, 0, 0.3353]], "relaxed_in": "r²SCAN", "before_relaxation": {"source": "a calculated one from the Alexandria database", "space_group": "Fmmm", "cell": {"a": 6.976, "b": 9.59, "c": 16.644}, "sites": [["Y", "8f", 0.25, 0.25, 0.25], ["Y", "8g", 0.2422, 0, 0], ["Ag", "8i", 0, 0, 0.1666], ["Ag", "16m", 0, 0.2485, 0.0827], ["Sn", "8i", 0, 0, 0.3347]]}}, "values": {"formation_energy_eV_per_atom": -0.415, "energy_above_hull_meV_per_atom": 76, "cohesive_energy_eV_per_atom": 3.77, "band_gap_eV": 0.0, "states_at_fermi_level_per_eV_per_atom": 0.57, "unenhanced_sommerfeld_coefficient_mJ_per_K2_per_mol_of_atoms": 1.33, "density_g_per_cm3": 7.49, "volume_Å3_per_atom": 22.9, "magnetic_order": "none", "formation_energy_with_spin_orbit_eV_per_atom": -0.417, "band_gap_with_spin_orbit_eV": 0.0, "states_at_fermi_level_with_spin_orbit_per_eV_per_atom": 0.57, "dimensions_of_bonding": 3, "is_polar": false, "nearest_neighbours_Å": {"Ag–Ag": 2.71, "Ag–Sn": 2.74, "Y–Ag": 3.2}, "neighbours": {"Y1": "8 Ag (4 at 3.25 and 4 at 3.27 Å), 4 Sn at 3.27 Å and 2 Y at 3.53 Å", "Y2": "10 Ag (4 at 3.20, 2 at 3.23 and 4 at 3.30 Å), 2 Sn at 3.27 Å and 2 Y at 3.40 and 3.66 Å", "Ag1": "2 Ag at 2.73 Å, 3 Sn (1 at 2.77 and 2 at 3.53 Å) and 6 Y (2 at 3.23 and 4 at 3.25 Å)", "Ag2": "2 Ag at 2.71 and 2.73 Å, 1 Sn at 2.74 Å and 6 Y (2 at 3.20, 2 at 3.27 and 2 at 3.30 Å)", "Sn": "5 Ag (2 at 2.74, 1 at 2.77 and 2 at 3.53 Å) and 6 Y at 3.27 Å"}, "lowest_mixture_of_other_formulas": [{"formula": "YAg2", "space_group": "I4/mmm", "share_of_atoms": 0.5, "formation_energy_eV_per_atom": -0.315, "structure_is_from": "the Materials Project"}, {"formula": "YAgSn", "space_group": "P6_3mc", "share_of_atoms": 0.5, "formation_energy_eV_per_atom": -0.666, "structure_is_from": "the Materials Project"}], "energy_above_that_mixture_meV_per_atom": 76}, "notes_on_the_results": {"notes": ["No lower state came from starting with parallel or opposed spins."]}, "run_times": {"relaxation_and_ground_state": ["The learned potential PET-MAD, first guess at the structure, which DFT may not use (12 atoms): 12 s on 4 vCPUs (AMD EPYC).", "r²SCAN single point, 7 runs (12 atoms): from 26 s (135 k-points, light settings) to 60 s (135 k-points, spin-polarised, light settings) on 4 vCPUs (Intel Xeon), summing to 5.6 min.", "r²SCAN single point, 5 runs: from 13 s (12 atoms, 320 k-points) to 49 s (24 atoms, 72 k-points, spin-polarised, light settings) on 16 vCPUs (Intel Xeon), summing to 2.5 min.", "r²SCAN relaxation (12 atoms, 189 k-points, 5 steps): 25 s on 16 vCPUs (Intel Xeon).", "r²SCAN single point with band energies (12 atoms, 189 k-points, bands at 143 k-points): 25 s on 16 vCPUs (Intel Xeon).", "r²SCAN single point with density of states (12 atoms, 63 k-points, 504-point k-mesh for the density of states): 13 s on 16 vCPUs (Intel Xeon).", "r²SCAN+SOC single point with density of states (12 atoms, 63 k-points, 504-point k-mesh for the density of states): 86 s on 16 vCPUs (Intel Xeon).", "Together these used 1.7 vCPU-hours."]}}